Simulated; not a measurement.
{"formula": "AuCr2Se4", "space_group": "Fd-3m", "property": "lattice thermal conductivity", "of": {"temperature_K": 300}, "method": {"name": "the phonons' Boltzmann equation with three-phonon, four-phonon and isotope scattering but none by electrons or spins, and wave-like tunnelling between branches, on forces from r²SCAN", "program": "The DFT code, phono3py 4.13 and FourPhonon 1.3, with our own scripts for the force constants", "known_error": "In our test on six metals, against the lattice's part in published calculations that have the electrons' scattering, three came within 15% and three were about 2 to 4 times too high, and four carbides and nitrides that we checked for their high values were 4 to 9 times too high."}, "notes": ["The crystal is taken as perfectly ordered, and any mixing of its elements on one kind of site, as in a solid solution, would usually lower the conductivity, and greatly if their masses differ widely.", "The conductivity is a mean over directions, for the perfect lattice as it is at 0 K, whether or not that survives to this temperature.", "The force constants were fitted to the forces in 44 randomly displaced supercells, without the long-range forces of Born charges, which need a gap.", "The forces are those of the ferromagnetic state that was calculated, at 0 K. Heat that the spins carry is left out, and so is their scattering of phonons. That scattering would lower the lattice's part, above all where the spins are disordered.", "In r²SCAN the crystal has no gap, or one of under 0.1 eV. Heat that electrons carry, which is most of a good metal's, is left out, and so is their scattering of phonons. In our test, InAs, InSb and black phosphorus, whose calculated gaps are under 0.1 eV, came within 13% of their measured conductivities. Cu, TiC and θ-TaN came within 15% of the lattice's part in published calculations that have that scattering, but W was 4 times as high. Al was about 2 to 3.5 times as high as published even without it. TiN, HfN, TaC and NbC, which were checked for their high values, were 4 to 9 times as high as published lattice parts.", "The strongest bonds set the cubic forces' share, which says little of a loosely held atom.", "The carriers' medians are weighted by the heat that each mode carries, and that of the free path needn't be the product of the other two. These medians follow whichever modes still carry the heat, so more scattering can raise them.", "Branches are counted from the lowest at each wavevector.", "The phonons' mesh has 729 wavevectors, and a listed mode's share of the heat is that of all its equivalent wavevectors together. The modes nearest Γ also stand for the longer waves that the mesh misses, so their shares, and those of the lowest frequencies, depend on the mesh.", "Tunnelling between branches is in the conductivity, and is left out of the shares of the heat and of the medians.", "The heat capacity and the diffusivity too are the vibrations' alone.", "The supercells' electrons are smeared by 0.2 eV, which weakens any anomaly that comes from the Fermi surface.", "Wavevectors q are in the reciprocal axes of the conventional cell.", "The values leave out spin–orbit coupling.", "The remaining notes are on the crystal's structure and ground state.", "Without a U, r²SCAN can turn an insulating sulfide or selenide with moments into a metal, as r²SCAN did GaV₄S₈ in our tests, though most such metals had no gap in HSE06 either.", "r²SCAN can give a metal moments that are too large, or that the real one lacks, and can choose the wrong order."], "caution": "Some of these results are doubtful; see the notes after them.", "values": {"conductivity_W_per_m_K": 3.5, "isotopically_pure_conductivity_W_per_m_K": 3.5, "conductivity_in_100_nm_grains_W_per_m_K": 2.0, "frequency_below_which_heat_is_carried_in_100_nm_grains_cm-1": {"50%": 40, "90%": 130}, "percent_of_heat_by_the_lowest_three_branches_in_100_nm_grains": 60, "lattice_thermal_diffusivity_mm2_per_s": 1.9, "isochoric_heat_capacity_MJ_per_m3_K": 1.82, "heat_carriers": {"median_free_path_nm": 77, "median_speed_km_per_s": 1.6, "median_lifetime_ps": 41, "percent_of_heat_capacity_that_carries_half_the_heat": 0.53}, "frequency_below_which_heat_is_carried_cm-1": {"50%": 26, "90%": 104}, "percent_of_heat_by_frequency_cm-1": {"0 to 20": 24, "20 to 40": 46, "40 to 60": 8, "60 to 80": 3, "80 to 100": 7, "100 to 120": 4, "120 to 140": 3, "over 140": 4}, "percent_of_heat_by_branch": {"1": 26, "2": 29, "3": 23, "4": 1, "5": 0, "6": 0, "7 to 42": 22}, "modes_that_carry_the_most_heat": [{"branch": 3, "at": "q = (1/9, 1/9, 1/9)", "equivalent_wavevectors": 8, "frequency_cm-1": 24, "speed_km_per_s": 3.9, "lifetime_ps": 94, "percent_of_heat": 11.6}, {"branch": 1, "at": "q = (2/9, 0, 0)", "equivalent_wavevectors": 6, "frequency_cm-1": 13, "speed_km_per_s": 1.8, "lifetime_ps": 230, "percent_of_heat": 4.5}, {"branch": 2, "at": "q = (2/9, 0, 0)", "equivalent_wavevectors": 6, "frequency_cm-1": 13, "speed_km_per_s": 1.8, "lifetime_ps": 230, "percent_of_heat": 4.5}, {"branch": 3, "at": "q = (2/9, 0, 0)", "equivalent_wavevectors": 6, "frequency_cm-1": 26, "speed_km_per_s": 3.6, "lifetime_ps": 58, "percent_of_heat": 4.4}, {"branch": 2, "at": "q = (1/9, 1/9, 1/9)", "equivalent_wavevectors": 8, "frequency_cm-1": 10, "speed_km_per_s": 1.6, "lifetime_ps": 180, "percent_of_heat": 3.9}, {"branch": 1, "at": "q = (1/9, 1/9, 1/9)", "equivalent_wavevectors": 8, "frequency_cm-1": 10, "speed_km_per_s": 1.6, "lifetime_ps": 180, "percent_of_heat": 3.9}, {"branch": 2, "at": "q = (2/9, 2/9, 0)", "equivalent_wavevectors": 12, "frequency_cm-1": 19, "speed_km_per_s": 1.9, "lifetime_ps": 110, "percent_of_heat": 3.7}, {"branch": 2, "at": "q = (1/3, 1/9, 1/9)", "equivalent_wavevectors": 24, "frequency_cm-1": 21, "speed_km_per_s": 1.6, "lifetime_ps": 76, "percent_of_heat": 3.6}], "heat_capacity_weighted_anharmonic_linewidth_percent_of_frequency": 1.7, "cubic_forces_at_classical_thermal_displacements_percent_of_harmonic": 20, "four_phonon_percent_of_heat_carrying_phonons_scattering": 11, "tunnelling_percent_of_conductivity": 5}, "structure": {"origin_choice": 2, "cell": {"a": 10.631}, "sites": [["Au", "8a", 0.125, 0.125, 0.125], ["Cr", "16d", 0.5, 0.5, 0.5], ["Se", "32e", 0.2627, 0.2627, 0.2627]], "relaxed_in": "r²SCAN", "starting_structure": "a calculated one from the Open Quantum Materials Database"}, "ground_state": {"method": "r²SCAN", "program": "dft", "energy_above_hull_meV_per_atom": 25, "magnetic_order": "ferromagnetic"}, "notes_on_the_results": {"notes": ["Its phonons live so long that scattering by electrons, which is left out, may well dominate. So the conductivity may be several times too high, and fall too fast with temperature.", "The conductivity would be 12% higher without four-phonon scattering, and unchanged in the relaxation-time approximation.", "Our own correction for the longest sound waves, which phono3py's mesh samples poorly, gives 15% of the conductivity.", "The grains' walls are taken to scatter every phonon. The conductivity in grains includes 0.18 W/(m K) of tunnelling, which was calculated again with the walls' scattering added to the modes' widths.", "Tunnelling isn't calculated again for the mean values without four-phonon scattering and with one isotope of each element, but is held at 0.19 W/(m K).", "By the fitted force constants, the lowest optical mode at Γ is 61 cm⁻¹, with 92% of its kinetic energy on Au; and the lowest mode of the waves that double the cell, at L, is 35 cm⁻¹, moving the atoms mostly across the wavevector, with 45% of its kinetic energy on Se, 40% on Au and 14% on Cr. Under 40 cm⁻¹ the fit can be off by tens of cm⁻¹, and can hide a weak instability. A mode can be low because its atoms are heavy, so these shares needn't show which atom is held most loosely.", "A separate calculation of its harmonic spectrum, by frozen waves, found no imaginary mode at its own wavevectors."]}, "run_times": {"this_property": ["Drawing of randomly displaced supercells: 1 s on 4 vCPUs (AMD EPYC).", "r²SCAN single point, 48 runs (spin-polarised): from 49 s (42 atoms, 24 k-points) to 3.2 min (70 atoms, 30 k-points) on 16 vCPUs (AMD EPYC), summing to 83 min.", "phono3py and FourPhonon, phonon Boltzmann transport with three-phonon scattering and randomly sampled four-phonon processes, after a fit of force constants to given forces (14 atoms, 729 three-phonon q-points): 2.4 min on 16 vCPUs (AMD EPYC).", "Together these used 23 vCPU-hours."]}}